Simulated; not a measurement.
{"formula": "K2CoCr4O14·2H2O", "space_group": "P-1", "property": "electronic permittivity and Born charges", "method": {"name": "HSE06 perturbation theory, with the ions held, on the structure from r²SCAN+U (U = 2.3 eV on Co and 1 eV on Cr), in its magnetic order", "program": "dft", "known_error": "In our tests of HSE06 on 15 magnetic insulators, beside four in which it gave no value or didn't finish, the electronic permittivity was typically 6% from the measured one, and no crystal's mean error was much over 10%, except in two compounds of Eu, whose values were 20 and 51% too high, but no tested crystal was molecular or hydrogen-bonded."}, "notes": ["The indices and the reflectance, at normal incidence, hold well below the gap and above the vibrations, and the polarisability is by Clausius and Mossotti's relation. A single permittivity is a mean over directions, and the single index and the reflectance follow from the mean electronic permittivity. The principal indices are listed lowest first, and the birefringence is their spread.", "Tensors have x along a and y in the plane of a and b, and a Born tensor is that of the atom at its site's listed position, with a row for each direction of the field. An element's sites are numbered in the structure's order.", "The structure's stability wasn't tested in HSE06.", "The remaining notes are on the crystal's structure and ground state.", "In our tests on oxides, the gap in r²SCAN with a U missed measured ones by 0.5 eV on average, and was about as often too wide as too narrow.", "r²SCAN+U can choose the wrong magnetic order, or give one to a crystal that really has none."], "caution": "The crystal's structure or ground state is in some doubt; see the notes after the results.", "values": {"electronic_permittivity": 3.0, "refractive_index": 1.73, "principal_refractive_indices": [1.651, 1.703, 1.84], "birefringence": 0.19, "reflectance_below_the_gap": 0.072, "electronic_polarisability_Å3_per_formula_unit": 34.6, "electronic_permittivity_tensor": [[2.86, -0.23, 0.01], [-0.23, 3.24, 0.15], [0.01, 0.15, 2.91]], "born_charges_e": [{"site": "K", "mean": 1.38, "tensor": [[1.47, 0.07, -0.03], [0.1, 1.28, -0.11], [0.09, -0.13, 1.39]]}, {"site": "Co", "mean": 2.43, "tensor": [[1.93, -0.09, 0.09], [-0.3, 3.01, -0.35], [0.2, 0.09, 2.35]]}, {"site": "Cr1", "mean": 3.19, "tensor": [[2.83, -1.33, -0.23], [-0.21, 3.52, 0.22], [-0.07, 0.43, 3.22]]}, {"site": "Cr2", "mean": 3.16, "tensor": [[3.32, -0.06, -0.36], [-1.0, 3.18, 0.59], [-0.43, 0.18, 2.97]]}, {"site": "O1", "mean": -1.17, "tensor": [[-2.01, 0.06, 0.63], [-0.03, -0.6, -0.01], [0.85, -0.06, -0.89]]}, {"site": "O2", "mean": -1.39, "tensor": [[-0.56, -0.08, -0.03], [0, -2.74, -0.94], [0.02, -0.86, -0.88]]}, {"site": "O3", "mean": -1.05, "tensor": [[-1.38, -0.02, -0.77], [0.02, -0.34, -0.13], [-0.75, 0.01, -1.42]]}, {"site": "O4", "mean": -1.3, "tensor": [[-0.58, 0.4, -0.42], [0.14, -1.64, 0.97], [-0.23, 0.88, -1.69]]}, {"site": "O5", "mean": -1.1, "tensor": [[-1.28, -0.17, -0.13], [-0.22, -1.07, -0.1], [0.15, -0.08, -0.95]]}, {"site": "O6", "mean": -1.17, "tensor": [[-0.81, -0.5, 0.35], [-0.33, -1.48, 0.76], [0.31, 0.77, -1.24]]}, {"site": "O7", "mean": -1.14, "tensor": [[-1.32, -0.09, -0.72], [-0.18, -0.69, -0.26], [-1.07, -0.46, -1.4]]}, {"site": "O8", "mean": -1.81, "tensor": [[-2.09, 1.45, 1.1], [1.55, -2.23, -1.2], [0.94, -0.89, -1.11]]}, {"site": "H1", "mean": 0.55, "tensor": [[0.72, -0.17, 0.36], [-0.14, 0.39, 0.03], [0.14, 0.16, 0.55]]}, {"site": "H2", "mean": 0.64, "tensor": [[0.73, 0.47, 0.22], [0.43, 0.91, 0.36], [-0.05, 0.01, 0.27]]}]}, "structure": {"cell": {"a": 6.751, "b": 7.704, "c": 7.839, "alpha": 88.67, "beta": 81.05, "gamma": 64.08}, "sites": [["K", "2i", 0.2943, 0.2578, 0.3275], ["Co", "1a", 0, 0, 0], ["Cr", "2i", 0.2562, 0.7979, 0.3381], ["Cr", "2i", 0.276, 0.4984, 0.8388], ["O", "2i", 0.0313, 0.7888, 0.4269], ["O", "2i", 0.164, 0.7176, 0.9213], ["O", "2i", 0.1526, 0.4768, 0.6887], ["O", "2i", 0.2055, 0.9499, 0.1833], ["O", "2i", 0.2446, 0.0474, 0.8318], ["O", "2i", 0.2775, 0.3456, 0.9834], ["O", "2i", 0.3707, 0.8599, 0.4734], ["O", "2i", 0.4434, 0.5622, 0.252], ["H", "2i", 0.1867, 0.096, 0.7252], ["H", "2i", 0.2606, 0.1537, 0.8856]], "relaxed_in": "r²SCAN+U (U = 2.3 eV on Co and 1 eV on Cr)", "starting_structure": "a calculated one from the Materials Project"}, "ground_state": {"method": "r²SCAN+U", "program": "dft", "energy_above_hull_meV_per_atom": 2, "magnetic_order": "ferromagnetic", "kind_of_order_is_decided_in_this_method": false}, "notes_on_the_results": {"notes": ["The remaining notes are on the crystal's structure and ground state.", "The magnetic order is undecided, since the lowest states are too close to rank with confidence."]}, "run_times": {"this_property": ["HSE06 single point (27 atoms, 18 k-points, spin-polarised): 15 min on 16 vCPUs (Intel Xeon).", "HSE06 DFPT permittivity and Born charges with their ground state (27 atoms, 18 k-points, further k-points of its own for the field's response, spin-polarised): 17 min on 32 vCPUs (Intel Xeon).", "Together these used 13 vCPU-hours."]}}